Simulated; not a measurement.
{"material": "Pnnm Ti₂Se(100) on Cmcm TiSi₂(010)", "family": "joints between two conductors", "design": {"substrate": "TiSi2 Cmcm", "film": "Ti2Se", "fit": 1}, "method": "One abrupt interface between two stoichiometric slabs in vacuum, at 0 K, with the film strained to the substrate. Indices are on the axes of each space group's standard setting. Each crystal was relaxed beforehand in r²SCAN+rVV10 in VASP. The learned potential PET-MAD ranked its faces and endings, and with D3 chose the arrangement, and but for magnetic metals and some other magnets set the film's thinning and inner displacements and each slab's far face, which DFT holds as they are. r²SCAN+rVV10 in our DFT code (PAW, 480 eV, dipole correction) relaxed up to 6 Å on each side of the interface, and the same atoms of each slab alone, for up to three pairs of endings. The values are those of the pair with the highest work of separation less the cost of its two cuts, which is the potential's less what the bare slabs gain in DFT.", "check_against_measurements": {"summary": "The works were compared with published values for 30 pairs. The 6 pairs of solid elements, whose values rest on estimated surface energies, were 0.27 J/m² off (root mean square), but the 24 of a metal on a carbide, nitride or boride, mostly measured as liquid drops and then raised by 28% (the median by which the solid metals' calculated surface energies exceed their liquids' measured surface tensions), were 1.3 J/m² too high on average, and their differences hardly beat predicting none (1.15 against 1.26 J/m²). The work functions of 41 faces, nearly all of elements, were 0.31 eV off, and 0.11 eV too low on average. Works between other compounds, and the distance, are unchecked. About a fifth of the library was added after this comparison: most of its magnets, ordered alloys and semimetals, every crystal of over 24 atoms, and those with Pr, Nd or a noble gas.", "properties": {"work of separation": {"bar": "missed, with an error in a change of 1.18 J/m², against a bar of 0.45 and 1.44 for predicting no change", "least_change_taken_as_resolved": "1.45 J/m²"}, "contact potential": {"bar": "missed, with an error in a change of 0.41 eV, against a bar of 0.30 and 0.82 for predicting no change", "least_change_taken_as_resolved": "0.45 eV"}}}, "warnings": ["Only those faces of Ti₂Se that have small cells were tried, so it may have one of lower energy.", "Nothing tests how far the two crystals would react in time, or whether this interface could be grown. Other faces, endings or oxygen contents can give very different values."], "caution": "Some of these results are doubtful; see the notes after them.", "substrate": {"formula": "TiSi2", "space_group": "Cmcm", "lattice_lengths_A": [3.522, 13.501, 3.563], "face": "(010)", "cells_in_the_ending": 1, "outer_planes_before_relaxing": "Si, Ti at 0.6 Å, Si₂ at 2.6 Å", "on_the_relaxed_bare_face": "each element's outermost atom lies at a depth of 0.0 Å for Si and 0.5 Å for Ti", "bare_work_function_eV": 4.25}, "film": {"formula": "Ti2Se", "space_group": "Pnnm", "lattice_lengths_A": [11.706, 14.487, 3.431], "face": "(100)", "cells_in_the_ending": 1, "outer_planes_before_relaxing": "TiSe, Ti at 0.5 Å, Ti₂ at 1.0 Å, TiSe at 1.3 Å", "on_the_relaxed_bare_face": "each element's outermost atom lies at a depth of 0.0 Å for Se and 0.3 Å for Ti", "note": "The lattice lengths are the unstrained crystal's, and the bare levels the strained film's.", "bare_work_function_eV": 3.83}, "fit": "1 cell of Ti₂Se(100) on 4 of TiSi₂(010), with [001] along [100], in 50.2 Å² and 84 atoms; the film is strained by +2.7% and −1.6% in the plane and −0.3% along its normal", "values": {"work_of_separation_J_per_m2": 3.63, "shortest_distance_across_A": 2.51, "contact_potential_eV": -0.42}, "standard_errors": {}, "definitions": {"work_of_separation_J_per_m2": "The energy to part the interface into two relaxed slabs, with the film still strained.", "shortest_distance_across_A": "The shortest distance between an atom of the substrate and one of the film.", "contact_potential_eV": "The film's work function less the substrate's, on the bare faces that join."}, "search": ["the learned potential PET-MAD, with D3's dispersion, relaxed 72 placings of 9 pairs of endings, and has a work of separation of 4.02 J/m² for this one", "TiSi₂ ends, before relaxing and in one cell of its face, in Si, Ti at 0.6 Å, Si₂ at 2.6 Å", "Ti₂Se ends, before relaxing and in one cell of its face, in TiSe, Ti at 0.5 Å, Ti₂ at 1.0 Å, TiSe at 1.3 Å"], "other_endings": ["in the same DFT with TiSi₂ ending in Si₂, Ti at 2.0 Å, Si at 2.6 Å, which ranks 0.16 J/m² behind: contact potential −1.47 eV and work of separation 3.58 J/m², with a bare work function of 5.30 eV for TiSi₂ and Ti–Si nearest across (its joined cell's furthest atom, of Ti, moved 0.66 Å)", "in the same DFT with TiSi₂ ending in Ti, Si at 0.6 Å, Si at 2.2 Å, Ti at 2.8 Å, which ranks 0.40 J/m² behind: contact potential +0.12 eV and work of separation 3.38 J/m², with a bare work function of 3.72 eV for TiSi₂ and Ti–Si nearest across (its joined cell's furthest atom, of Si, moved 1.56 Å; less sure, for a rearranged joined cell)"], "bonding": "shortest distance across 2.51 Å (Ti–Si, the film's atom first); contacts within 1.17 times their covalent radii and 0.7 Å of both atoms' shortest: Ti–Si 25.9 per nm² at 2.51–2.70 Å, Se–Si 2.0 per nm² at 2.63 Å, Se–Ti 4.0 per nm² at 2.67 Å, Ti–Ti 12.0 per nm² at 2.99–3.26 Å", "structure": {"cell_A": [[3.522, 0.0, 0.0], [0.0, 14.254, 0.0], [0.0, 0.0, 38.4]], "symbols": "Si Ti Si Si Ti Si Si Ti Si Si Ti Si Si Ti Si Si Ti Si Si Ti Si Si Ti Si Si Ti Si Si Ti Si Si Ti Si Si Ti Si Si Ti Si Si Ti Si Si Ti Si Si Ti Si Se Se Ti Se Ti Ti Ti Ti Se Ti Ti Se Ti Ti Ti Ti Se Ti Se Se Ti Se Ti Ti Ti Ti Se Ti Ti Se Ti Ti Ti Ti Se Ti", "substrate_atoms": 48, "positions_from_the_learned_potential_A": [[1.76, 0.89, 7.11], [0.0, 2.67, 7.7], [0.0, 0.89, 9.65], [1.76, 2.67, 9.67], [1.76, 0.89, 11.67], [0.0, 2.67, 12.24], [3.52, 0.89, 13.81], [1.76, 2.69, 14.44], [1.76, 0.91, 16.43], [0.0, 2.7, 16.45], [0.0, 1.01, 18.41], [1.76, 2.8, 19.26], [1.76, 4.45, 7.11], [0.0, 6.23, 7.7], [0.0, 4.46, 9.65], [1.76, 6.24, 9.67], [1.76, 4.45, 11.67], [0.0, 6.24, 12.24], [3.52, 4.45, 13.81], [1.76, 6.21, 14.39], [1.76, 4.47, 16.46], [0.0, 6.22, 16.4], [0.0, 4.51, 18.5], [1.76, 6.3, 19.33], [1.76, 8.02, 7.11], [0.0, 9.8, 7.7], [0.0, 8.02, 9.65], [1.76, 9.8, 9.67], [1.76, 8.02, 11.67], [0.0, 9.8, 12.24], [3.52, 8.02, 13.81], [1.76, 9.78, 14.35], [1.76, 7.99, 16.31], [0.0, 9.77, 16.3], [3.52, 7.95, 18.26], [1.76, 9.65, 18.74], [1.76, 11.58, 7.11], [0.0, 13.36, 7.7], [0.0, 11.58, 9.65], [1.76, 13.36, 9.67], [1.76, 11.58, 11.67], [0.0, 13.36, 12.24], [3.52, 11.58, 13.81], [1.76, 13.4, 14.4], [1.76, 11.58, 16.29], [0.0, 13.39, 16.45], [3.52, 11.48, 18.19], [1.76, 11.62, 19.98], [0.0, 4.48, 31.29], [1.76, 11.42, 30.96], [1.76, 2.9, 30.32], [0.0, 7.84, 30.62], [1.76, 5.98, 29.97], [1.76, 13.73, 29.58], [1.76, 9.24, 29.33], [0.0, 11.6, 29.23], [0.0, 1.35, 29.32], [0.0, 4.07, 28.65], [0.0, 7.12, 28.03], [0.0, 9.72, 27.53], [0.0, 13.79, 27.39], [1.76, 1.83, 27.35], [1.76, 11.61, 26.99], [1.76, 5.25, 26.66], [0.0, 3.37, 26.19], [1.76, 8.43, 26.15], [1.76, 13.96, 25.55], [0.0, 6.73, 25.38], [0.0, 1.35, 24.66], [1.76, 10.51, 24.78], [3.52, 12.43, 24.35], [0.0, 4.44, 23.74], [0.0, 8.9, 23.72], [1.76, 6.57, 23.57], [1.76, 2.62, 23.16], [1.76, 14.24, 22.91], [1.76, 11.15, 22.42], [1.76, 8.49, 21.87], [1.76, 4.48, 21.24], [0.0, 2.14, 21.22], [0.0, 6.68, 21.21], [0.0, 12.95, 21.15], [1.76, 0.34, 20.26], [0.0, 9.85, 20.65]], "relaxed_positions_A": [[1.76, 0.89, 7.11], [0.0, 2.67, 7.7], [0.0, 0.89, 9.65], [1.76, 2.67, 9.67], [1.76, 0.89, 11.67], [0.0, 2.67, 12.24], [3.52, 0.89, 13.81], [1.76, 2.69, 14.44], [1.76, 0.89, 16.45], [0.0, 2.7, 16.47], [0.0, 1.01, 18.42], [1.76, 2.8, 19.33], [1.76, 4.45, 7.11], [0.0, 6.23, 7.7], [0.0, 4.46, 9.65], [1.76, 6.24, 9.67], [1.76, 4.45, 11.67], [0.0, 6.24, 12.24], [3.52, 4.45, 13.81], [1.76, 6.21, 14.39], [1.76, 4.46, 16.5], [0.0, 6.21, 16.41], [0.0, 4.54, 18.56], [1.76, 6.33, 19.39], [1.76, 8.02, 7.11], [0.0, 9.8, 7.7], [0.0, 8.02, 9.65], [1.76, 9.8, 9.67], [1.76, 8.02, 11.67], [0.0, 9.8, 12.24], [3.52, 8.02, 13.81], [1.76, 9.78, 14.34], [1.76, 7.98, 16.33], [0.0, 9.76, 16.31], [3.52, 7.95, 18.26], [1.76, 9.65, 18.82], [1.76, 11.58, 7.11], [0.0, 13.36, 7.7], [0.0, 11.58, 9.65], [1.76, 13.36, 9.67], [1.76, 11.58, 11.67], [0.0, 13.36, 12.24], [3.52, 11.58, 13.81], [1.76, 13.39, 14.38], [1.76, 11.59, 16.31], [0.0, 13.39, 16.46], [3.52, 11.49, 18.18], [1.76, 11.67, 19.98], [0.0, 4.5, 31.4], [1.76, 11.45, 31.06], [1.76, 2.93, 30.42], [-0.0, 7.86, 30.72], [1.76, 6.0, 30.07], [1.76, 13.75, 29.68], [1.76, 9.26, 29.43], [-0.0, 11.62, 29.33], [-0.0, 1.38, 29.42], [-0.0, 4.09, 28.75], [0.0, 7.14, 28.13], [0.0, 9.74, 27.63], [0.0, 13.82, 27.49], [1.76, 1.85, 27.45], [1.76, 11.63, 27.09], [1.76, 5.28, 26.76], [-0.0, 3.39, 26.3], [1.76, 8.46, 26.25], [1.76, 14.0, 25.63], [0.0, 6.76, 25.47], [0.0, 1.4, 24.71], [1.76, 10.53, 24.87], [3.52, 12.43, 24.45], [-0.0, 4.47, 23.83], [0.0, 8.93, 23.78], [1.76, 6.6, 23.64], [1.76, 2.65, 23.2], [1.76, 14.26, 22.98], [1.76, 11.19, 22.47], [1.76, 8.52, 21.93], [1.76, 4.51, 21.29], [0.0, 2.12, 21.27], [0.0, 6.68, 21.26], [0.0, 12.95, 21.22], [1.76, 0.37, 20.32], [0.0, 9.9, 20.71]], "largest_force_eV_per_A": 0.024}, "notes_on_the_results": {"warnings": ["The joined cell has rearranged, moving an atom of Si in TiSi₂ by 2.0 Å, and another search could end elsewhere.", "The crystals have begun to react or mix, and the values include that. These atoms have lost at least half of their shortest bonds to their own crystal, and are bonded to the other: 1 Si of TiSi₂ (from Ti to Ti)."]}, "run_times": ["structure search with the learned potential PET-MAD and D3 (84 atoms): 224 s on 16 vCPUs (AMD EPYC).", "r²SCAN+rVV10 relaxation of a slab in our DFT code, 7 runs (36 to 84 atoms): 29 to 198 s each on 16 vCPUs (AMD EPYC).", "r²SCAN+rVV10 single point of a slab in our DFT code, 7 runs (36 to 84 atoms): 21 to 127 s each on 16 vCPUs (AMD EPYC, Intel Xeon)."]}